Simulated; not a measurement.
{"formula": "SrPdF6", "space_group": "R-3", "property": "phonon spectrum", "method": {"name": "harmonic phonons by finite displacements in r²SCAN", "program": "Our DFT code for the forces and phonopy 4.13 for the interpolation, with our own scripts for the force constants and sums", "known_error": "In our tests of r²SCAN, 11 of 136 crystals with a measured structure had an imaginary mode, and in 7 crystals whose lowest mode was at 20i to 73i cm⁻¹, VASP's lay within 9 cm⁻¹ of it."}, "notes": ["The force constants are from frozen waves at 4 distinct wavevectors, on a superlattice that is at least 10 Å across.", "The LO–TO splitting is from Born charges and ε∞ found by perturbation theory in our DFT code with r²SCAN.", "The optical frequencies at Γ are without the shift of the longitudinal modes.", "The zone's boundary is listed only where a wave doubles the cell.", "The dispersion's lines are in the reciprocal axes of the conventional cell, and run from Γ up to the wave that doubles the primitive cell. A point with * is interpolated, which is least sure for the lowest branches, and can make a real mode imaginary. At ζ = 0 the longitudinal modes have their shift for that direction.", "A negative frequency is an imaginary one.", "Wavevectors q are in the reciprocal axes of the conventional cell.", "The remaining notes are on the crystal's structure and ground state.", "In our tests on compounds of Rh, Ir, Pd, Pt or Au with oxygen or a halogen, the gap in r²SCAN was typically 30 to 50% narrower than HSE06's, which may itself be too wide."], "caution": "Some of these results are doubtful; see the notes after them.", "values": {"has_imaginary_modes": true, "most_imaginary_frequency_cm-1": -25, "most_imaginary_at": "q = (1/2, 0, 1/2)", "highest_frequency_cm-1": 653, "optical_frequencies_at_gamma_cm-1": [99, 99, 125, 129, 129, 159, 221, 221, 238, 247, 247, 269, 280, 305, 305, 557, 557, 578, 578, 582, 590], "highest_longitudinal_frequency_at_gamma_cm-1": 653, "frequencies_at_zone_boundary_cm-1": {"q = (1/2, 0, 1/2)": [-25, 20, 50, 81, 90, 98, 127, 136, 195, 224, 225, 238, 248, 260, 265, 282, 300, 315, 554, 556, 581, 589, 590, 631], "q = (0, 1/2, 1)": [13, 42, 47, 67, 84, 130, 135, 137, 141, 217, 232, 237, 248, 262, 267, 282, 303, 305, 558, 567, 580, 586, 589, 610], "q = (0, 0, 3/2)": [22, 22, 51, 77, 77, 106, 128, 128, 177, 230, 230, 249, 249, 266, 271, 281, 303, 303, 553, 553, 582, 587, 587, 653]}, "dispersion_cm-1": {"(ζ, 0, 0)": {"ζ = 0": [0, 0, 0, 99, 99, 125, 129, 159, 161, 221, 223, 238, 247, 247, 269, 280, 305, 316, 557, 557, 578, 582, 590, 638], "ζ = 3/8*": [-13, 33, 47, 78, 87, 102, 134, 136, 187, 221, 224, 237, 248, 262, 263, 281, 302, 313, 555, 557, 581, 589, 590, 629], "ζ = 1/2*": [-24, 36, 37, 83, 93, 97, 130, 136, 184, 222, 226, 238, 249, 258, 267, 282, 301, 312, 555, 556, 580, 590, 593, 625], "ζ = 3/4*": [-9, 37, 42, 84, 94, 95, 124, 139, 177, 226, 230, 243, 249, 254, 272, 281, 303, 309, 552, 557, 579, 587, 597, 632], "ζ = 9/8*": [28, 33, 50, 77, 86, 104, 128, 133, 178, 226, 230, 248, 249, 252, 274, 283, 303, 306, 553, 555, 581, 587, 588, 646], "ζ = 3/2": [13, 42, 47, 67, 84, 130, 135, 137, 141, 217, 232, 237, 248, 262, 267, 282, 303, 305, 558, 567, 580, 586, 589, 610]}, "(ζ, ζ, 0)": {"ζ = 0": [0, 0, 0, 99, 99, 125, 129, 159, 161, 221, 223, 238, 247, 247, 269, 280, 305, 316, 557, 557, 578, 582, 590, 638], "ζ = 1/6*": [15, 29, 47, 74, 88, 111, 133, 138, 185, 221, 223, 237, 251, 254, 265, 281, 303, 312, 555, 559, 582, 587, 589, 631], "ζ = 1/4*": [-17, 30, 41, 82, 88, 98, 134, 136, 185, 218, 227, 237, 253, 258, 262, 282, 303, 310, 554, 556, 581, 589, 594, 624], "ζ = 7/24*": [-22, 23, 42, 85, 89, 98, 131, 138, 182, 218, 229, 237, 254, 258, 262, 283, 303, 309, 553, 557, 580, 590, 597, 619], "ζ = 1/3*": [-20, 21, 42, 83, 92, 101, 128, 139, 177, 217, 231, 236, 253, 258, 264, 283, 303, 308, 552, 559, 579, 590, 601, 613], "ζ = 1/2": [13, 42, 47, 67, 84, 130, 135, 137, 141, 217, 232, 237, 248, 262, 267, 282, 303, 305, 558, 567, 580, 586, 589, 610]}, "(0, 0, ζ)": {"ζ = 0": [0, 0, 0, 99, 99, 129, 129, 159, 160, 221, 221, 238, 247, 247, 276, 294, 305, 305, 557, 557, 578, 578, 582, 653], "ζ = 3/8*": [20, 20, 27, 92, 92, 131, 131, 137, 176, 222, 222, 240, 247, 247, 275, 293, 305, 305, 556, 556, 580, 580, 582, 653], "ζ = 3/4*": [33, 33, 47, 80, 80, 115, 131, 131, 182, 226, 226, 247, 248, 248, 275, 290, 304, 304, 554, 554, 582, 583, 583, 653], "ζ = 9/8*": [30, 30, 54, 76, 76, 105, 129, 129, 180, 229, 229, 249, 249, 258, 274, 285, 304, 304, 553, 553, 582, 586, 586, 653], "ζ = 3/2": [22, 22, 51, 77, 77, 106, 128, 128, 177, 230, 230, 249, 249, 266, 271, 281, 303, 303, 553, 553, 582, 587, 587, 653]}}, "density_of_states": {"bin_width_cm-1": 40, "percent_of_modes": [7, 5, 10, 9, 4, 12, 13, 12, 0, 0, 0, 0, 0, 7, 13, 4, 0], "percent_imaginary": 1.9}, "mean_frequency_cm-1": null, "zero_point_energy_meV_per_atom": null, "vibrational_entropy_J_per_K_mol_atoms": null, "isochoric_heat_capacity_J_per_K_mol_atoms": null}, "structure": {"cell": {"a": 5.281, "c": 15.099}, "sites": [["Sr", "3a", 0, 0, 0], ["Pd", "3b", 0, 0, 0.5], ["F", "18f", 0.0352, 0.3088, 0.4254]], "relaxed_in": "r²SCAN", "starting_structure": "a calculated one, made by putting other elements into a structure from the Materials Project or the Crystallography Open Database and relaxing it with the learned potential PET-OMat"}, "ground_state": {"method": "r²SCAN", "program": "our DFT code", "energy_above_hull_meV_per_atom": 37, "magnetic_order": "none"}, "notes_on_the_results": {"notes": ["There are imaginary modes at 1 of the 4 wavevectors that were calculated. The lowest calculated mode is 25i cm⁻¹ at q = (1/2, 0, 1/2). It has 72% of its kinetic energy on F and 28% on Sr. F moves furthest. So the crystal would distort at 0 K, unless zero-point motion prevents it. Heat can make such a structure stable, which harmonic phonons can't show.", "The sums over the modes don't count as values, since they need every mode to be real. With every imaginary mode, which is 1.9% of all, taken as a real one of the same size, the sums over the zone give a mean frequency of 278 cm⁻¹, a zero-point energy of 51.6 meV per atom, and at 298 K an entropy of 28.9 and a heat capacity of 20.7 J/(K·mol of atoms). The lowest gap in the spectrum runs from 57 to 67 cm⁻¹.", "The remaining notes are on the crystal's structure and ground state.", "The crystal lies 37 meV per atom above another structure of this formula, one built by analogy with a form of BaIrF₆, in space group R-3 too but with its atoms arranged differently."]}, "run_times": {"this_property": ["Our DFT code, r²SCAN single point, 43 runs: from 4 s (8 atoms, 128 k-points) to 27 s (16 atoms, 64 k-points) on 4 vCPUs (AMD EPYC), summing to 13 min.", "Our DFT code, r²SCAN DFPT permittivity and Born charges with their ground state (8 atoms, 5×5×5 k-mesh, further k-points of its own for the field's response): 10 s on 16 vCPUs (AMD EPYC).", "phonopy, phonon spectrum and thermal properties from given force constants (8 atoms): 4 s on 4 vCPUs (AMD EPYC).", "phonopy, phonon density of states from given force constants (8 atoms): 3 s on 4 vCPUs (AMD EPYC).", "phonopy, phonon dispersion from given force constants (8 atoms): 2 s on 4 vCPUs (AMD EPYC).", "Together these used 55 vCPU-minutes."]}}